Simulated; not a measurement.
{"formula": "ErBi2O4Br", "space_group": "P4/mmm", "property": "band gap under pressure", "method": {"name": "r²SCAN, from cells of slightly less and more volume with the shape and atoms relaxed, at 0 K", "program": "our DFT code", "known_error": "In our tests of r²SCAN on nine mostly stiff crystals without moments, the gap's dE/d ln V was on average 1.0 eV from the measured one and its dE/dP 7 meV per GPa, though a soft crystal's error per GPa can be many times that; none of those tests used our PAW files with 4f in the core."}, "notes": ["With 4f held in the core, the band edges are those of the other electrons, and the real crystal may have a 4f level between them.", "The slopes leave out spin–orbit coupling, which can change them.", "The remaining notes are on the crystal's structure and ground state.", "Er is calculated as trivalent, with its 4f electrons held in the core, so their moment and levels are left out. Its PAW file is pslibrary's, regenerated with an added f projector that was set by agreement with VASP.", "The gap in r²SCAN is typically 20 to 30% too narrow, by our tests.", "With spin–orbit coupling a gap in r²SCAN is usually too narrow, so it needn't be nearer the real one than the gap without.", "The ground state's values with spin–orbit coupling are our DFT code's without it, plus the changes that VASP finds in r²SCAN, since our DFT code can't add it with our PAW files that hold 4f electrons in the core."], "caution": "The crystal's structure or ground state is in some doubt; see the notes after the results.", "values": {"gap_slope_with_pressure_meV_per_GPa": -35.9, "gap_slope_with_log_volume_eV": 2.44, "least_direct_gap_slope_with_log_volume_eV": 1.63, "hydrostatic_bulk_modulus_GPa": 68.1}, "structure": {"cell": {"a": 3.858, "c": 9.241}, "sites": [["Er", "1a", 0, 0, 0], ["Bi", "2h", 0.5, 0.5, 0.2666], ["O", "4i", 0, 0.5, 0.1464], ["Br", "1b", 0, 0, 0.5]], "relaxed_in": "r²SCAN", "starting_structure": "a measured one from the Crystallography Open Database"}, "ground_state": {"method": "r²SCAN", "program": "our DFT code", "energy_above_hull_meV_per_atom": 0, "band_gap_eV": 1.86, "band_gap_with_spin_orbit_eV": 1.67, "magnetic_order_without_4f_moments": "none"}, "notes_on_the_results": {"notes": ["With 2% less and more volume (steps of 0.02 in ln V), and the shape and atoms relaxed, the pressure changes by +1.43 and −1.29 GPa, which is a bulk modulus of 68.1 GPa. Each 1% of volume changes a by 0.17% and c by 0.66%.", "The r²SCAN gap changes by −51 meV when squeezed and by +47 meV when stretched, so dE/d ln V is 2.44 eV and dE/dP is −35.9 meV per GPa.", "The least direct gap changes by −35 meV when squeezed and by +30 meV when stretched, so its dE/d ln V is 1.63 eV and its dE/dP is −24.0 meV per GPa.", "The remaining notes are on the crystal's structure and ground state.", "The ground state's band edges weren't searched for again with spin–orbit coupling, so its gap with that may be too wide."]}, "run_times": {"this_property": ["Our DFT code, r²SCAN relaxation in a fixed cell, 5 runs (8 atoms, 294 k-points): from 11 s (1 step) to 24 s (4 steps) on 4 vCPUs (AMD EPYC), summing to 91 s.", "Our DFT code, r²SCAN single point with band energies, 3 runs (8 atoms, 72 k-points, bands at 25 k-points): 8 to 9 s each on 4 vCPUs (AMD EPYC), summing to 25 s.", "Together these used 7.7 vCPU-minutes."]}}